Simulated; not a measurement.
{"formula": "La5Mg4Al", "space_group": "P4/mmm", "property": "relaxed structure and formation energy", "method": {"name": "r²SCAN", "program": "dft", "known_error": "On alloys and other crystals with few anions or none in our tests, it missed measured formation enthalpies by 0.05 eV per atom and volumes by 1.5% on average. Its competing phases and elements may have used any of our builds. Put on one zero, their energies agreed within 0.13 meV per atom in nine of ten, but about one magnetic run in fifty ended in another state."}, "notes": ["A learned potential took the relaxation's first steps, and DFT finished it. No distortion of lower symmetry was looked for, except any that an order of spins or orbitals brings, so the crystal may be unstable against one.", "The hull is built from a list of measured and predicted phases of these elements, in the same method. Most of those were relaxed by a learned potential and then loosely by DFT, which in a few left the potential's cell as it was.", "The states at the Fermi level are averaged over about 0.1 eV.", "A label such as La1 counts that element's sites, in the structure's order.", "The formation energy is relative to double hcp La, hcp Mg and fcc Al.", "Our list of phases has no other structure of this formula, so none was compared."], "caution": "Some of these results are doubtful; see the notes after them.", "values": {"formation_energy_eV_per_atom": -0.177, "energy_above_hull_meV_per_atom": 17, "cohesive_energy_eV_per_atom": 3.19, "band_gap_eV": 0.0, "states_at_fermi_level_per_eV_per_atom": 0.79, "unenhanced_sommerfeld_coefficient_mJ_per_K2_per_mol_of_atoms": 1.86, "density_g_per_cm3": 4.42, "volume_Å3_per_atom": 30.79, "magnetic_order": "ferromagnetic", "kind_of_order_is_decided_in_this_method": false, "net_moment_μB_per_formula_unit": 0.44, "dimensions_of_bonding": 3, "is_polar": false, "nearest_neighbours_Å": {"La–Al": 3.3, "La–Mg": 3.43}, "neighbours": {"La1": "8 Mg at 3.44 Å and 4 La at 3.92 Å", "La2": "8 Mg (4 at 3.43 and 4 at 3.45 Å) and 4 La at 3.92 Å", "La3": "4 Al at 3.30 Å, 4 Mg at 3.49 Å and 5 La (1 at 3.61 and 4 at 3.92 Å)", "Mg1": "8 La (4 at 3.44 and 4 at 3.45 Å)", "Mg2": "8 La (4 at 3.43 and 4 at 3.49 Å)", "Al": "8 La at 3.30 Å [cube]"}, "shortest_distances_of_other_pairs_Å": {"Mg–Mg": 3.92, "Al–Al": 3.92, "Mg–Al": 3.92}, "lowest_mixture_of_other_formulas": [{"formula": "LaMg2", "space_group": "Fd-3m", "share_of_atoms": 0.6, "formation_energy_eV_per_atom": -0.15, "structure_is_from": "the Materials Project"}, {"formula": "La3Al", "space_group": "P6_3/mmc", "share_of_atoms": 0.4, "formation_energy_eV_per_atom": -0.259, "structure_is_from": "the Materials Project"}], "energy_above_that_mixture_meV_per_atom": 17}, "structure": {"cell": {"a": 3.915, "c": 20.087}, "sites": [["La", "1a", 0, 0, 0], ["La", "2g", 0, 0, 0.2039], ["La", "2g", 0, 0, 0.4101], ["Mg", "2h", 0.5, 0.5, 0.1016], ["Mg", "2h", 0.5, 0.5, 0.3047], ["Al", "1d", 0.5, 0.5, 0.5]], "relaxed_in": "r²SCAN", "before_relaxation": {"source": "a calculated one from the Alexandria database", "space_group": "P4/mmm", "cell": {"a": 3.91, "c": 19.854}, "sites": [["La", "1a", 0, 0, 0], ["La", "2g", 0, 0, 0.2035], ["La", "2g", 0, 0, 0.4096], ["Mg", "2h", 0.5, 0.5, 0.1016], ["Mg", "2h", 0.5, 0.5, 0.3044], ["Al", "1d", 0.5, 0.5, 0.5]]}}, "notes_on_the_results": {"notes": ["The relaxed crystal is itself among the listed phases, one from Alexandria.", "The magnetic order is undecided, since a rougher run with opposed spins, which are slight within the atomic spheres, ended near or below parallel spins and wasn't followed up. DFT often gives a metal weak moments that the real one lacks, so this one's may not be real."]}, "run_times": {"relaxation_and_ground_state": ["The learned potential PET-MAD, first guess at the structure, which DFT may not use (10 atoms): 15 s on 4 vCPUs (AMD EPYC).", "r²SCAN single point, 8 runs (10 atoms): from 10 s (100 k-points, light settings) to 54 s (100 k-points, spin-polarised, light settings) on 4 vCPUs (AMD EPYC), summing to 2.9 min.", "r²SCAN single point, 5 runs (spin-polarised): from 11 s (20 atoms, 50 k-points, light settings) to 19 s (20 atoms, 81 k-points, light settings) on 16 vCPUs (AMD EPYC), summing to 75 s.", "r²SCAN relaxation (10 atoms, 128 k-points, spin-polarised, 5 steps): 11 s on 16 vCPUs (AMD EPYC).", "r²SCAN single point with band energies (10 atoms, 324 k-points, bands at 96 k-points, spin-polarised): 24 s on 16 vCPUs (AMD EPYC).", "Together these used 42 vCPU-minutes."]}}